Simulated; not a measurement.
{"formula": "PdPtF6", "space_group": "R-3", "property": "lattice thermal conductivity", "of": {"temperature_K": 300}, "method": {"name": "the phonons' Boltzmann equation with three-phonon, four-phonon and isotope scattering but none by spins, and wave-like tunnelling between branches, on forces from r²SCAN", "program": "The DFT code, phono3py 4.13 and FourPhonon 1.3, with our own scripts for the force constants", "known_error": "In our test of r²SCAN near 300 K on 44 crystals that are bonded in three dimensions, it lay typically 13% above single crystals' measured values and 50% above polycrystals', and one in ten was off by a factor of 2. None of those was a metal or a magnet, or held hydrogen."}, "notes": ["The conductivity is a mean over directions, for the perfect lattice as it is at 0 K, whether or not that survives to this temperature.", "The force constants were fitted to the forces in 170 randomly displaced supercells, with Born charges found by perturbation theory with PBEsol+U, on the crystal as relaxed in that, with a U of 3.5 eV on Pd.", "The forces are those of the ferromagnetic state that was calculated, at 0 K. Heat that the spins carry is left out, and so is their scattering of phonons. That scattering would lower the lattice's part, above all where the spins are disordered. In our test at 300 K, MnF₂, MnO and MnTe, and NiO and Fe₂O₃ with a U, came out at 0.7 to 1.4 times their measured conductivities, but Cr₂O₃ at 3.4 times.", "The strongest bonds set the cubic forces' share, which says little of a loosely held atom.", "The carriers' medians are weighted by the heat that each mode carries, and that of the free path needn't be the product of the other two. These medians follow whichever modes still carry the heat, so more scattering can raise them.", "Branches are counted from the lowest at each wavevector.", "The phonons' mesh has 1,089 wavevectors, and a listed mode's share of the heat is that of all its equivalent wavevectors together. The modes nearest Γ also stand for the longer waves that the mesh misses, so their shares, and those of the lowest frequencies, depend on the mesh.", "Tunnelling between branches is in the conductivity, and is left out of the shares of the heat and of the medians.", "The grains' walls are taken to scatter every phonon. The values by axis within one grain have the bulk crystal's tunnelling.", "The heat capacity and the diffusivity too are the vibrations' alone.", "Wavevectors q are in the reciprocal axes of the conventional cell.", "The values leave out spin–orbit coupling.", "The remaining notes are on the crystal's structure and ground state.", "With spin–orbit coupling a gap in r²SCAN is usually too narrow, so it needn't be nearer the real one than the gap without.", "r²SCAN can choose the wrong magnetic order, or give one to a crystal that really has none."], "caution": "The crystal's structure or ground state is in some doubt; see the notes after the results.", "structure": {"cell": {"a": 5.04, "c": 14.29}, "sites": [["Pd", "3a", 0, 0, 0], ["Pt", "3b", 0, 0, 0.5], ["F", "18f", 0.0099, 0.319, 0.4206]], "relaxed_in": "r²SCAN", "starting_structure": "a measured one from the Crystallography Open Database"}, "values": {"conductivity_W_per_m_K": 9.2, "conductivity_by_axis_W_per_m_K": {"a": 8.1, "b": 8.1, "c": 12}, "isotopically_pure_conductivity_W_per_m_K": 9.2, "conductivity_in_100_nm_grains_W_per_m_K": 6.5, "conductivity_by_axis_within_one_100_nm_grain_W_per_m_K": {"a": 5.7, "b": 5.7, "c": 8.0}, "frequency_below_which_heat_is_carried_in_100_nm_grains_cm-1": {"50%": 62, "90%": 114}, "percent_of_heat_by_the_lowest_three_branches_in_100_nm_grains": 86, "lattice_thermal_diffusivity_mm2_per_s": 3.5, "isochoric_heat_capacity_MJ_per_m3_K": 2.61, "heat_carriers": {"median_free_path_nm": 32, "median_speed_km_per_s": 2.7, "median_lifetime_ps": 12, "percent_of_heat_capacity_that_carries_half_the_heat": 2.7}, "frequency_below_which_heat_is_carried_cm-1": {"50%": 53, "90%": 96}, "percent_of_heat_by_frequency_cm-1": {"0 to 20": 12, "20 to 40": 22, "40 to 60": 24, "60 to 80": 22, "80 to 100": 11, "100 to 120": 3, "120 to 140": 2, "over 140": 4}, "percent_of_heat_by_branch": {"1": 34, "2": 33, "3": 23, "4": 2, "5": 1, "6": 2, "7 to 24": 4}, "modes_that_carry_the_most_heat": [{"branch": 1, "at": "q = (1/11, 0, 0)", "equivalent_wavevectors": 6, "frequency_cm-1": 12, "speed_km_per_s": 2.7, "lifetime_ps": 120, "percent_of_heat": 3.6}, {"branch": 2, "at": "q = (1/11, 0, 0)", "equivalent_wavevectors": 6, "frequency_cm-1": 16, "speed_km_per_s": 3.4, "lifetime_ps": 66, "percent_of_heat": 3.0}, {"branch": 3, "at": "q = (1/11, 0, 0)", "equivalent_wavevectors": 6, "frequency_cm-1": 23, "speed_km_per_s": 3.9, "lifetime_ps": 41, "percent_of_heat": 2.6}, {"branch": 2, "at": "q = (0, 1/11, 1/3)", "equivalent_wavevectors": 6, "frequency_cm-1": 19, "speed_km_per_s": 2.7, "lifetime_ps": 62, "percent_of_heat": 1.8}, {"branch": 1, "at": "q = (0, 1/11, 1/3)", "equivalent_wavevectors": 6, "frequency_cm-1": 16, "speed_km_per_s": 2.1, "lifetime_ps": 89, "percent_of_heat": 1.6}, {"branch": 3, "at": "q = (1/11, 0, 1/3)", "equivalent_wavevectors": 6, "frequency_cm-1": 37, "speed_km_per_s": 3.7, "lifetime_ps": 20, "percent_of_heat": 1.1}, {"branch": 3, "at": "q = (0, 1/11, 1/3)", "equivalent_wavevectors": 6, "frequency_cm-1": 43, "speed_km_per_s": 4.2, "lifetime_ps": 14, "percent_of_heat": 0.9}, {"branch": 1, "at": "q = (2/11, 0, 0)", "equivalent_wavevectors": 6, "frequency_cm-1": 25, "speed_km_per_s": 2.8, "lifetime_ps": 38, "percent_of_heat": 0.9}], "heat_capacity_weighted_anharmonic_linewidth_percent_of_frequency": 3.0, "cubic_forces_at_classical_thermal_displacements_percent_of_harmonic": 17, "four_phonon_percent_of_heat_carrying_phonons_scattering": 12, "tunnelling_percent_of_conductivity": 3}, "ground_state": {"method": "r²SCAN", "program": "dft", "energy_above_hull_meV_per_atom": 0, "magnetic_order": "ferromagnetic"}, "notes_on_the_results": {"notes": ["The conductivity would be 14% higher without four-phonon scattering, and unchanged in the relaxation-time approximation.", "Our own correction for the longest sound waves, which phono3py's mesh samples poorly, gives 8% of the conductivity.", "Tunnelling isn't calculated again for the mean values without four-phonon scattering, with one isotope of each element and in grains, but is held at 0.27 W/(m K).", "By the fitted force constants, the lowest optical mode at Γ is 136 cm⁻¹, with 100% of its kinetic energy on F; and the lowest mode of the waves that double the cell, at q = (0, 1/2, 1), is 61 cm⁻¹, with 51% of its kinetic energy on Pt, 27% on Pd and 22% on F.", "A separate calculation of its harmonic spectrum, by frozen waves, found no imaginary mode at its own wavevectors.", "The remaining notes are on the crystal's structure and ground state.", "Without a U, the gap in r²SCAN of a compound with moments on an open d shell can be several times too narrow."]}, "run_times": {"this_property": ["Drawing of randomly displaced supercells: 1 s on 4 vCPUs (Intel Xeon).", "r²SCAN single point, 158 runs (spin-polarised): from 8 s (24 atoms, 24 k-points) to 44 s (40 atoms, 40 k-points) on 16 vCPUs, summing to 40 min.", "r²SCAN single point, 16 runs (24 atoms, 18 k-points, spin-polarised): 19 to 25 s each on 4 vCPUs (AMD EPYC), summing to 5.9 min.", "PBEsol+U single point, 2 runs (8 atoms, spin-polarised): 7 s (98 k-points) and 15 s (432 k-points) on 4 vCPUs (AMD EPYC).", "PBEsol+U relaxation (8 atoms, 98 k-points, spin-polarised, 7 steps): 14 s on 4 vCPUs (AMD EPYC).", "PBEsol+U single point with band energies, 2 runs (8 atoms, 432 k-points, spin-polarised): 9 s (bands at 10 k-points) and 18 s (bands at 91 k-points) on 4 vCPUs (AMD EPYC).", "PBEsol+U DFPT permittivity and Born charges with their ground state (8 atoms, 162 k-points, 648-point k-mesh for the field's response in a reduced basis, 3,240-point k-mesh for the sum of the electric susceptibility, spin-polarised): 4.1 min on 16 vCPUs (AMD EPYC).", "phono3py and FourPhonon, phonon Boltzmann transport with three-phonon scattering and randomly sampled four-phonon processes, after a fit of force constants to given forces (8 atoms, 1,089 three-phonon q-points): 3.5 min on 16 vCPUs (AMD EPYC).", "Together these used 13 vCPU-hours."]}}